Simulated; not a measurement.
{"formula": "BaAg5Ga7", "space_group": "Imm2", "property": "Bader charges", "method": {"name": "r²SCAN, with Bader's analysis of the density", "program": "our DFT code", "known_error": "In our tests on over 100 crystals, our DFT code's and VASP's mean charges of an element differed by 0.01 e in the median, and by about 0.3 e at most, in perchlorates, where our DFT code's match a calculation with all the electrons."}, "notes": ["Sites are numbered by element in the order of the structure's list, and are given only where an element's atoms differ by 0.05 e or more.", "A Bader charge is not an oxidation state: in a salt it's usually smaller, and in an alloy it also counts how the atoms share the space.", "Our own script averages the atoms' charges, and gives any maximum of the density on a bond between two like atoms of a non-metal or metalloid to those atoms.", "Electrons between the atoms, as in an electride, count as an atom's unless the density has a maximum there."], "structure": {"cell": {"a": 5.605, "b": 9.456, "c": 9.435}, "sites": [["Ba", "2a", 0, 0, 0], ["Ag", "2b", 0, 0.5, 0.2871], ["Ag", "8e", 0.2472, 0.2553, 0.7409], ["Ga", "2a", 0, 0, 0.359], ["Ga", "2a", 0, 0, 0.6405], ["Ga", "2b", 0, 0.5, 0.7592], ["Ga", "4d", 0, 0.2662, 0.4878], ["Ga", "4d", 0, 0.3573, 0.0106]], "relaxed_in": "r²SCAN", "starting_structure": "a calculated one from the Alexandria database"}, "values": {"mean_charges_e": {"Ba": 1.21, "Ag": -0.25, "Ga": 0.01}, "charges_of_unlike_sites_e": {"Ga1": -0.05, "Ga2": 0.0, "Ga3": 0.05, "Ga4": 0.02, "Ga5": 0.01}, "mean_basin_volumes_Å3": {"Ba": 25.4, "Ag": 19.2, "Ga": 18.4}}, "ground_state": {"method": "r²SCAN", "program": "our DFT code", "energy_above_hull_meV_per_atom": 90, "magnetic_order": "none"}, "run_times": {"this_property": ["Our DFT code, r²SCAN single point with Bader charges (13 atoms, 360 k-points): 27 s on 16 vCPUs (AMD EPYC)."]}}